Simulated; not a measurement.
{"material": "amorphous SiO₂/largely crystalline HfO₂ with an oxide layer of 50% La and 50% Ra", "family": "dipole layers between amorphous silica and largely crystalline hafnia", "design": {"dopant": "La", "codopant": "Ra", "share": 50}, "added_cations_1e14_per_cm2": {"La": 3.63, "Ra": 3.63}, "method": "Learned potentials made this structure. NEP89 quenched the two films, and PET-MAD relaxed them, and then, with every mass set to 25 u, melted the middle of the stack at 5000 K, held it at 3200 K for 4.5 ps, cooled it to 1400 K in 9 ps and then to 100 K, and relaxed it. r²SCAN at 500 eV (PAW, Γ point, dipole correction) then relaxed it for up to 12 steps, towards 0.12 eV/Å. Atoms tagged 0 stayed where the potentials put them, and those tagged 2 moved as one body. The undoped stacks' and crystalline oxides' values were calculated beforehand in the DFT code, with the same PAW files. A threshold shift is the vacuum step of a blank, which is the same stack with a layer of HfO₂, less this stack's.", "check_against_measurements": "This method missed its check: for six elements, differences between mean shifts were 0.32 V off, where 0.25 was allowed and predicting no change gives 0.44. That supports a large change's direction, and not its size. The other quantities are unchecked. No measured shift was compared for Ra.", "limits": "There is no silicon channel, gate metal or fixed charge, and the layer was put at the interface by hand. The potentials have no explicit long-range electrostatics. PET-MAD's energies favour large dipoles more than r²SCAN's do, so it probably exaggerates differences between layers. The slab's free faces can set its gap. The melt's height is fixed by an assumed volume for each oxide, which the added thickness mostly repeats.", "note": "This is one small glass. Its step scatters from glass to glass by 0.6 to 1.2 V, depending on the layer, so only the mean of many is a prediction. A state's shares are as the DFT code divides it among the atoms, and another division would give other shares.", "zero_of_the_shifts": "The blank only adds HfO₂ to HfO₂, which should shift nothing, yet its vacuum step lies 0.26 ± 0.05 V from that of the stack with no layer, for an unknown cause. So the zero of these shifts is unsure by about that much, and those from the blank were mostly more negative than the measured ones.", "threshold_shift_of_all_cells_V": {"mean": -1.103, "standard_error": 0.084, "cells": 127, "mean_from_the_stack_with_no_layer": -0.842}, "r2SCAN": {"vacuum_step_hafnia_less_silica_eV": -1.89, "slab_gap_eV": 3.646, "highest_filled_state_shares": {"O": 0.83, "Si": 0.01, "Hf": 0.01, "Ra": 0.05, "La": 0.11}, "lowest_empty_state_shares": {"O": 0.42, "Si": 0.0, "Hf": 0.57, "Ra": 0.0, "La": 0.0}, "threshold_shift_V": 0.397, "largest_force_left_eV_per_angstrom": 0.483, "dopants": {"La": {"effective_coordination_number": 3.99, "oxygen_bond_angstrom": 2.321, "share_of_its_oxygens_on_Si": 0.62, "share_of_its_oxygens_on_Hf": 0.38}, "Ra": {"effective_coordination_number": 5.75, "oxygen_bond_angstrom": 2.789, "share_of_its_oxygens_on_Si": 0.04, "share_of_its_oxygens_on_Hf": 0.91}}, "Si_O_Si_bridges": 42, "oxygens_on_one_Si": 12, "O_O_bonds": 0}, "HSE06_on_that_structure": {"vacuum_step_hafnia_less_silica_eV": -2.032, "slab_gap_eV": 4.63}, "structure_from_the_learned_potentials": {"cell_angstrom": [10.5, 10.5, 30.0], "elements": "O Si Si O O Si Si O O Si O O Si O O O O O Si O O O O O O O O O Si O O Si O O O Si Si O O O Si O O O Si O O Si O O Si Si Si O Si O O O O Si O O Si Si Si O Si Si O O O O Hf Hf O Hf Hf O O O Hf Hf O O O O O O O O O O Hf O O O Hf Hf Hf O O O O O O Hf O Hf O O O O O O O O O Hf Hf Hf O O O Hf O O O Hf O O Hf Hf Hf O O Hf O O Hf O O Hf O Hf Ra O O La O La La Ra O Ra O O O O O La O Ra", "tags": "100010111110100100110000101010101110111100001000010111000110101000100110121112112212122212122221121221112221121211222221211111121211212222111122111111111111111111", "positions_angstrom": [[10.256, 0.09, 9.992], [2.773, 7.508, 6.157], [5.548, 6.995, 6.961], [3.584, 1.217, 7.902], [2.686, 1.114, 10.413], [3.217, 6.475, 8.668], [10.288, 5.057, 10.727], [2.659, 2.454, 12.688], [4.471, 9.989, 9.615], [7.704, 1.072, 12.832], [7.643, 2.607, 9.318], [2.497, 7.604, 7.757], [2.368, 1.016, 11.959], [8.548, 8.969, 5.999], [0.393, 4.509, 6.736], [9.519, 9.293, 12.345], [6.854, 7.806, 7.473], [10.115, 5.268, 9.099], [4.004, 0.992, 9.428], [6.75, 10.381, 12.354], [9.142, 8.653, 8.57], [6.147, 5.694, 6.2], [2.276, 0.732, 5.77], [8.913, 0.657, 7.536], [0.771, 3.862, 11.274], [10.33, 0.14, 5.392], [0.894, 0.529, 12.33], [8.212, 4.478, 7.443], [9.973, 0.133, 11.582], [4.796, 1.503, 5.62], [8.829, 4.798, 11.388], [2.027, 4.667, 6.69], [2.942, 6.719, 10.23], [8.953, 1.364, 11.842], [5.027, 2.175, 9.938], [0.05, 9.358, 8.99], [6.138, 3.259, 9.468], [3.42, 0.088, 12.919], [6.887, 2.479, 13.034], [2.23, 8.331, 12.157], [6.69, 4.342, 6.9], [7.545, 0.778, 5.276], [4.416, 7.71, 6.005], [2.776, 3.269, 6.28], [6.462, 3.738, 13.95], [5.593, 3.934, 8.043], [2.401, 5.958, 5.722], [9.656, 5.201, 7.551], [9.346, 6.672, 6.94], [6.75, 5.108, 13.102], [8.824, 0.057, 6.004], [1.594, 3.822, 12.709], [1.649, 7.439, 10.935], [0.978, 8.375, 9.834], [1.202, 10.078, 6.097], [2.55, 5.073, 8.178], [4.798, 6.534, 8.322], [0.47, 6.407, 11.345], [2.559, 5.08, 12.869], [6.364, 1.635, 6.033], [6.297, 4.44, 10.573], [6.475, 1.238, 7.615], [7.294, 5.309, 11.513], [3.366, 1.736, 6.387], [7.773, 1.135, 8.599], [0.888, 9.844, 7.688], [3.558, 8.837, 13.012], [8.456, 7.984, 7.265], [6.737, 3.186, 5.788], [0.671, 3.546, 13.993], [7.503, 10.494, 9.662], [1.851, 8.677, 5.504], [4.637, 4.275, 20.541], [4.592, 2.224, 24.298], [9.96, 9.958, 21.122], [7.517, 2.499, 20.791], [1.105, 0.646, 20.47], [2.841, 1.076, 24.722], [6.866, 7.391, 20.626], [9.088, 7.663, 19.654], [2.839, 10.141, 23.195], [6.344, 10.14, 23.193], [7.943, 0.684, 19.883], [4.592, 3.477, 22.716], [2.776, 1.718, 15.732], [6.344, 8.767, 24.663], [9.842, 8.766, 24.674], [8.103, 8.729, 22.712], [8.177, 0.094, 17.254], [2.84, 6.328, 24.724], [6.574, 4.756, 21.061], [4.592, 0.752, 22.907], [9.839, 4.886, 23.199], [8.091, 6.005, 22.904], [6.343, 1.075, 24.721], [2.32, 2.208, 20.205], [8.138, 5.86, 20.067], [4.591, 7.474, 24.295], [4.121, 1.651, 14.396], [1.084, 8.728, 22.712], [8.094, 3.479, 22.714], [8.535, 8.136, 15.155], [7.48, 5.711, 18.206], [9.882, 5.061, 20.94], [1.091, 0.756, 22.906], [2.838, 4.888, 23.202], [4.59, 6.002, 22.908], [1.063, 3.789, 20.397], [10.173, 2.24, 20.328], [6.343, 3.516, 24.669], [6.26, 9.817, 21.174], [8.094, 0.755, 22.903], [5.114, 5.703, 16.601], [0.488, 0.403, 18.571], [1.091, 3.477, 22.719], [2.838, 8.768, 24.663], [6.342, 6.327, 24.722], [8.094, 2.222, 24.297], [6.342, 4.889, 23.198], [6.343, 4.256, 17.391], [4.593, 8.727, 22.712], [5.035, 8.969, 18.898], [5.647, 0.788, 15.211], [8.119, 9.194, 20.639], [2.647, 9.941, 20.949], [2.736, 4.757, 21.136], [2.516, 5.062, 16.046], [8.093, 7.474, 24.294], [3.307, 8.361, 14.523], [9.837, 3.514, 24.673], [9.248, 1.43, 18.487], [3.241, 5.662, 17.837], [1.088, 7.476, 24.296], [4.378, 6.306, 19.869], [9.838, 6.323, 24.724], [9.842, 10.136, 23.197], [9.842, 1.071, 24.724], [1.089, 6.003, 22.908], [5.029, 8.122, 20.598], [8.085, 3.356, 19.164], [2.481, 7.379, 17.92], [7.486, 1.464, 15.991], [2.842, 3.517, 24.674], [1.091, 2.222, 24.301], [0.145, 9.525, 15.132], [4.944, 8.279, 12.454], [4.853, 3.554, 14.221], [1.056, 3.304, 16.158], [9.358, 2.361, 16.716], [6.194, 8.849, 10.244], [3.814, 5.98, 14.426], [1.232, 7.559, 20.178], [5.614, 2.402, 20.51], [4.336, 0.937, 18.671], [4.615, 4.024, 18.559], [6.296, 2.26, 17.408], [8.347, 0.681, 14.297], [1.567, 4.548, 18.614], [7.256, 6.882, 11.268], [7.564, 8.35, 13.229], [7.154, 3.71, 15.423], [6.715, 8.064, 17.06]]}, "structure_after_r2SCAN": {"cell_angstrom": [10.5, 10.5, 30.0], "elements": "O Si Si O O Si Si O O Si O O Si O O O O O Si O O O O O O O O O Si O O Si O O O Si Si O O O Si O O O Si O O Si O O Si Si Si O Si O O O O Si O O Si Si Si O Si Si O O O O Hf Hf O Hf Hf O O O Hf Hf O O O O O O O O O O Hf O O O Hf Hf Hf O O O O O O Hf O Hf O O O O O O O O O Hf Hf Hf O O O Hf O O O Hf O O Hf Hf Hf O O Hf O O Hf O O Hf O Hf Ra O O La O La La Ra O Ra O O O O O La O Ra", "tags": "100010111110100100110000101010101110111100001000010111000110101000100110121112112212122212122221121221112221121211222221211111121211212222111122111111111111111111", "positions_angstrom": [[10.278, 0.113, 9.973], [2.773, 7.508, 6.157], [5.548, 6.995, 6.961], [3.584, 1.217, 7.902], [2.692, 1.139, 10.416], [3.217, 6.475, 8.668], [10.286, 5.065, 10.716], [2.643, 2.484, 12.684], [4.486, 10.002, 9.644], [7.647, 0.996, 12.873], [7.644, 2.606, 9.313], [2.497, 7.604, 7.757], [2.356, 1.042, 11.958], [8.548, 8.969, 5.999], [0.393, 4.509, 6.736], [9.581, 9.216, 12.195], [6.854, 7.806, 7.473], [10.115, 5.268, 9.099], [4.001, 0.996, 9.432], [6.762, 10.227, 12.44], [9.142, 8.653, 8.57], [6.147, 5.694, 6.2], [2.276, 0.732, 5.77], [8.913, 0.657, 7.536], [0.779, 3.867, 11.221], [10.33, 0.14, 5.392], [0.88, 0.586, 12.306], [8.212, 4.478, 7.443], [9.986, 0.13, 11.571], [4.796, 1.503, 5.62], [8.826, 4.82, 11.384], [2.027, 4.667, 6.69], [2.936, 6.706, 10.228], [8.9, 1.295, 11.89], [5.027, 2.182, 9.94], [0.05, 9.358, 8.99], [6.138, 3.258, 9.46], [3.399, 0.109, 12.936], [6.756, 2.389, 12.978], [2.237, 8.388, 12.067], [6.69, 4.342, 6.9], [7.545, 0.778, 5.276], [4.416, 7.71, 6.005], [2.776, 3.269, 6.28], [6.418, 3.689, 13.876], [5.593, 3.934, 8.043], [2.401, 5.958, 5.722], [9.656, 5.201, 7.551], [9.346, 6.672, 6.94], [6.718, 5.058, 13.05], [8.824, 0.057, 6.004], [1.6, 3.854, 12.654], [1.64, 7.442, 10.912], [0.963, 8.338, 9.791], [1.202, 10.078, 6.097], [2.55, 5.073, 8.178], [4.798, 6.534, 8.322], [0.465, 6.411, 11.357], [2.58, 5.104, 12.802], [6.364, 1.635, 6.033], [6.302, 4.468, 10.53], [6.475, 1.238, 7.615], [7.284, 5.321, 11.491], [3.366, 1.736, 6.387], [7.773, 1.135, 8.599], [0.888, 9.844, 7.688], [3.382, 8.88, 13.128], [8.456, 7.984, 7.265], [6.737, 3.186, 5.788], [0.632, 3.638, 13.91], [7.501, 10.495, 9.655], [1.851, 8.677, 5.504], [4.523, 4.236, 20.365], [4.521, 2.124, 24.234], [9.9, 9.826, 21.05], [7.322, 2.368, 20.777], [1.142, 0.54, 20.409], [2.77, 0.975, 24.658], [6.692, 7.341, 20.46], [8.935, 7.543, 19.538], [2.768, 10.041, 23.13], [6.273, 10.04, 23.129], [7.91, 0.641, 19.897], [4.521, 3.376, 22.652], [2.734, 1.817, 15.763], [6.273, 8.667, 24.599], [9.771, 8.666, 24.61], [8.032, 8.628, 22.647], [8.153, 0.14, 17.308], [2.769, 6.228, 24.659], [6.423, 4.714, 20.998], [4.521, 0.652, 22.843], [9.768, 4.786, 23.135], [8.02, 5.904, 22.839], [6.272, 0.975, 24.657], [2.317, 2.136, 20.073], [8.017, 5.721, 20.014], [4.52, 7.374, 24.23], [4.061, 1.696, 14.415], [1.013, 8.628, 22.647], [8.023, 3.378, 22.65], [8.778, 7.879, 15.301], [7.345, 5.528, 18.155], [9.837, 5.028, 20.903], [1.02, 0.655, 22.841], [2.767, 4.787, 23.137], [4.519, 5.902, 22.844], [1.027, 3.708, 20.319], [10.25, 2.101, 20.348], [6.272, 3.416, 24.605], [6.195, 9.771, 21.107], [8.023, 0.655, 22.838], [4.971, 5.939, 16.493], [0.458, 0.284, 18.54], [1.02, 3.377, 22.654], [2.766, 8.667, 24.598], [6.27, 6.226, 24.657], [8.023, 2.122, 24.232], [6.27, 4.788, 23.134], [6.138, 4.356, 17.16], [4.522, 8.627, 22.647], [4.984, 9.026, 18.73], [5.559, 0.958, 15.367], [8.031, 9.095, 20.576], [2.673, 9.799, 20.907], [2.667, 4.666, 21.079], [2.403, 5.225, 15.95], [8.022, 7.374, 24.23], [2.824, 8.486, 14.583], [9.766, 3.414, 24.608], [9.253, 1.422, 18.55], [3.068, 5.836, 17.744], [1.017, 7.375, 24.231], [4.076, 6.404, 19.732], [9.767, 6.222, 24.659], [9.771, 10.036, 23.132], [9.77, 0.971, 24.66], [1.018, 5.903, 22.843], [4.856, 8.195, 20.422], [8.206, 3.319, 19.414], [2.044, 7.45, 17.782], [7.533, 1.526, 16.048], [2.77, 3.417, 24.61], [1.02, 2.121, 24.236], [0.649, 8.909, 16.096], [4.789, 8.146, 12.902], [4.82, 3.596, 14.243], [0.961, 3.428, 16.076], [9.343, 2.436, 16.826], [6.191, 8.93, 10.483], [3.868, 6.078, 14.287], [1.053, 7.373, 20.273], [5.448, 2.408, 20.295], [4.279, 1.007, 18.302], [4.456, 4.131, 18.377], [6.388, 2.432, 17.469], [8.242, 0.686, 14.359], [1.503, 4.567, 18.562], [7.235, 6.901, 11.332], [7.962, 8.246, 13.379], [7.149, 3.719, 15.326], [6.912, 8.058, 17.167]]}, "run_times": ["melt and quench of 2 cells with the learned potential PET-MAD, 64 runs (162 atoms): 2,928 to 5,736 s each on 4 vCPUs (AMD EPYC, Intel Xeon).", "r²SCAN relaxation, 128 runs (162 atoms): 255 to 2,929 s each on 16 vCPUs (AMD EPYC, Intel Xeon).", "HSE06 single point, 4 runs (162 atoms): 498 to 577 s each on 16 vCPUs (AMD EPYC)."]}